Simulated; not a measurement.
{"formula": "Sr2TcO4", "space_group": "I4/mmm", "property": "magnetic ground state among collinear orders", "method": {"name": "r²SCAN", "program": "dft", "known_error": "On insulators without a U in our tests, it told rightly whether a magnet has a net moment or is an antiferromagnet in 124 of 135, missed measured ordered moments by 0.4 μB on average, and gave an order to 9 of 22 that really have none. Its competing phases and elements may have used one too. Put on one zero, their energies agreed within 0.13 meV per atom in nine of ten, but about one magnetic run in fifty ended in another state."}, "notes": ["The moments are spins alone, and a site's is that within a sphere whose radius is about 0.4 of its atom's shortest bond. That holds only a third to three quarters of a 4d or 5d ion's spin.", "A label such as O2 counts that element's sites, in the structure's order."], "caution": "Some of these results are doubtful; see the notes after them.", "structure": {"cell": {"a": 3.925, "c": 12.677}, "sites": [["Sr", "4e", 0, 0, 0.3538], ["Tc", "2a", 0, 0, 0], ["O", "4c", 0, 0.5, 0], ["O", "4e", 0, 0, 0.1619]], "relaxed_in": "r²SCAN", "starting_structure": "a calculated one from the Materials Project"}, "values": {"magnetic_order": "antiferromagnetic", "kind_of_order_is_decided_in_this_method": true, "net_moment_μB_per_formula_unit": 0.0, "site_moments_μB": {"Tc": [1.47, -1.47], "O2": [0.05, -0.05]}, "list_of_orders": [{"order": "the ground state's order (spins opposed in all of the Tc–Tc pairs at 3.97 Å and half at 6.88 Å)", "energy_meV_per_magnetic_atom": -298}, {"order": "spins opposed in half of the Tc–Tc pairs at 3.97 Å and half at 6.88 Å", "energy_meV_per_magnetic_atom": -156}, {"order": "spins opposed in none of the Tc–Tc pairs at 3.97 Å and all at 6.88 Å", "energy_meV_per_magnetic_atom": -3.1}, {"order": "parallel spins", "energy_meV_per_magnetic_atom": 0}]}, "ground_state": {"method": "r²SCAN", "program": "dft", "energy_above_hull_meV_per_atom": 0}, "notes_on_the_results": {"notes": ["By their coarse meshes of k-points, the list's energies can be several meV off.", "Spins are opposed in all of the Tc–Tc pairs at 3.92 Å and in none at 5.55 Å. The spins form alternating (110) layers, 2.8 Å apart. The pairs that O bridges at over 140° are Tc–O–Tc at 3.92 Å (180°), all opposed.", "This is the lowest state found from five collinear starts. The list's distances and energies, per Tc, are from rougher runs with fewer k-points, on the structure relaxed from parallel spins. With the two compared states relaxed and with the full k-points, this state lies 320 meV per Tc below parallel spins. The list leaves out the state without moments, which lies at +510. In the list, the states at −3.1 and 0 are metals.", "Without a U, the gap in r²SCAN of a compound with moments on an open d shell can be several times too narrow."]}}